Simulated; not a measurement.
{"material": "amorphous Zr₉₃Lu₇ oxide", "family": "amorphous high-κ oxides", "design": {"base": "Zr", "second": "Lu", "second_percent": 7, "third": null, "third_percent": 0, "fourth": null, "fourth_percent": 0, "nitrogen": 0}, "nominal_atomic_percent": {"Lu": 2.36, "O": 66.27, "Zr": 31.37}, "method": "One cell of this glass, which learned potentials quenched from the melt and DFT then relaxed. One cell's values scatter about the glass's. Springs kept the hot anions from pairing. So fast a quench leaves more disorder than a real glass has, and the composition may really crystallise or unmix. VASP then calculated the cells in r²SCAN+rVV10 at one k-point, without spin. A cell counts as relaxed if no force is over 0.15 eV/Å. A learned potential proposes how the ions follow a strain or a field, and directions in which it slides are pinned. That can leave one cell's modulus a fifth too high. The moduli are Voigt's averages, an upper bound. Neighbours are counted within 1.32 times the cation's usual distance to its three nearest anions, and their means are over the cations. The mean bond length averages each kind of bond's median. The formation energy is from the elements' crystals and molecules, whose runs had their own cutoff and k-meshes, with no correction. The electrons' responses are plain r²SCAN's. The spectrum is of independent electrons on a finer mesh, with the empty bands raised by HSE06's shift. Tauc's line is fitted where α is 30,000 to 200,000 per cm, and no gap is given where it ends well below the cells' lowest transitions. The index is at 633 nm, from ε∞ in a finite field, with that spectrum's dispersion.", "check_against_measurements": {"summary": "Against measurements on dense films and bulk glasses of oxides and oxynitrides, this method's mean error, and its root-mean-square error in a change, were: density 1% low and 5% (45 cases); Young's modulus 18% low and 21% (29 cases); index 1% high and 3% (34 cases); dielectric constant κ 3% low and 37% (76 cases); Tauc gap 13% low and 23% (31 cases, and 1 with no value). Over amorphous materials of all sorts, they were 1% high and 2% for 50 bond lengths, and 1% high and 13% for 53 coordination numbers. No formation energy or thermal conductivity was compared.", "properties": {"density": {"bar": "met", "least_change_taken_as_resolved": "12%"}, "Young's modulus": {"bar": "missed, with an error in a change of 21% (23% among films), against a bar of 11% and 64% for predicting no change", "least_change_taken_as_resolved": "26%"}, "refractive index": {"bar": "missed, with an error in a change of 4.1% among films, against a bar of 3.5% and 19% for predicting no change", "least_change_taken_as_resolved": "7%"}, "dielectric constant κ": {"bar": "missed, with an error in a change of 37% (45% among films), against a bar of 15% and 90% for predicting no change", "least_change_taken_as_resolved": "57%"}, "Tauc gap": {"bar": "missed, with an error in a change of 23%, against a bar of 9% and 39% for predicting no change", "least_change_taken_as_resolved": "26%"}, "mean bond length": {"bar": "missed, with an error in a change of 2.7% among films, against a bar of 2% and 22% for predicting no change", "least_change_taken_as_resolved": "4%"}, "mean coordination number": {"bar": "missed, with an error in a change of 13% (15% among films), against a bar of 10% and 69% for predicting no change", "least_change_taken_as_resolved": "17%"}}}, "known_limit": "In the comparison with measurements, five of nine films with much La or Zr had a calculated κ of 1.6 to 1.8 times the measured one, though two of LaLuO₃ had a third too little. So a rise in κ that comes from adding either may not be real.", "atoms_in_the_cell": {"Lu": 2, "O": 67, "Zr": 32}, "density_g_per_cm3": 5.585, "youngs_modulus_gpa": 123.609, "mean_coordination": 6.382, "mean_bond_length_angstrom": 2.133, "formation_energy_ev_per_atom": -3.646, "bulk_modulus_gpa": 112.092, "shear_modulus_gpa": 46.957, "failures": [], "structure_from_the_learned_potential": {"cubic_cell_side_angstrom": 10.879, "positions_angstrom": {"Lu": [[8.176, 4.208, 7.756], [4.931, 10.345, 6.354]], "O": [[7.289, 6.556, 6.491], [6.177, 9.351, 1.533], [4.215, 6.918, 3.781], [7.486, 7.657, 9.499], [0.674, 7.229, 2.033], [0.892, 2.33, 9.288], [4.963, 3.094, 1.304], [9.756, 4.655, 6.325], [5.709, 9.338, 8.144], [10.296, 7.251, 7.747], [7.589, 4.009, 0.569], [1.42, 8.144, 10.445], [3.428, 3.388, 7.524], [2.963, 2.48, 3.305], [4.96, 4.261, 4.883], [8.548, 1.222, 4.893], [5.088, 0.954, 2.853], [1.583, 10.775, 10.646], [1.203, 2.991, 1.229], [9.752, 4.793, 9.301], [3.513, 8.1, 0.949], [2.586, 9.878, 8.303], [8.109, 10.796, 8.798], [8.348, 9.132, 6.819], [9.865, 7.299, 10.207], [9.944, 4.981, 0.973], [4.504, 10.39, 10.193], [6.484, 1.406, 0.015], [3.464, 1.952, 10.597], [6.63, 0.685, 6.803], [9.991, 6.957, 4.678], [8.621, 4.915, 3.648], [1.642, 4.927, 10.273], [4.723, 7.839, 6.309], [1.086, 0.707, 3.639], [10.314, 10.57, 5.687], [2.294, 7.07, 8.334], [3.251, 10.422, 1.981], [7.172, 3.493, 6.049], [8.373, 7.099, 1.557], [4.538, 6.996, 9.365], [0.665, 4.891, 3.339], [8.285, 0.33, 2.135], [0.148, 2.814, 5.184], [4.258, 4.505, 10.005], [5.047, 5.472, 7.222], [9.007, 9.619, 10.772], [1.53, 1.238, 7.164], [4.585, 9.645, 4.276], [6.962, 5.213, 9.285], [10.605, 10.207, 8.58], [10.728, 10.186, 1.688], [1.144, 8.279, 6.115], [8.885, 9.234, 3.636], [2.142, 6.222, 5.145], [4.422, 0.999, 7.918], [9.801, 2.339, 2.888], [6.415, 2.662, 8.535], [9.425, 2.263, 7.519], [9.591, 1.931, 0.101], [2.733, 10.259, 5.666], [3.319, 5.005, 2.114], [1.194, 4.909, 7.598], [2.346, 8.491, 3.344], [6.714, 7.51, 4.095], [4.55, 1.55, 5.223], [7.096, 2.87, 3.261]], "Zr": [[0.436, 2.983, 7.194], [6.041, 7.277, 8.122], [6.028, 3.557, 10.295], [3.182, 0.442, 3.879], [5.583, 6.171, 5.233], [2.178, 6.27, 3.068], [9.852, 6.074, 2.668], [0.996, 10.125, 6.888], [5.177, 2.775, 6.712], [4.668, 0.795, 0.904], [2.609, 0.966, 9.0], [8.648, 0.441, 6.814], [3.367, 5.252, 8.32], [8.141, 9.191, 1.677], [1.557, 9.089, 1.428], [10.486, 0.141, 10.574], [9.056, 8.734, 8.833], [2.99, 8.185, 5.259], [6.183, 0.352, 8.971], [3.315, 8.539, 9.712], [0.318, 6.271, 6.19], [8.103, 2.238, 1.653], [0.607, 6.512, 9.366], [0.963, 2.82, 3.31], [2.998, 3.817, 0.606], [8.782, 3.323, 4.791], [8.402, 5.936, 10.643], [9.894, 0.214, 3.679], [4.657, 8.585, 2.566], [8.319, 7.925, 5.194], [10.792, 3.548, 10.618], [5.079, 2.93, 3.378]]}}, "structure_relaxed_by_dft": {"cubic_cell_side_angstrom": 10.888, "positions_angstrom": {"Lu": [[8.123, 4.392, 7.697], [4.96, 10.337, 6.362]], "O": [[7.335, 6.488, 6.589], [6.229, 9.289, 1.551], [4.248, 6.925, 3.801], [7.487, 7.697, 9.546], [0.699, 7.225, 2.036], [0.817, 2.264, 9.298], [4.963, 3.101, 1.304], [9.785, 4.675, 6.323], [5.701, 9.347, 8.178], [10.305, 7.28, 7.747], [7.608, 4.009, 0.573], [1.418, 8.14, 10.444], [3.4, 3.342, 7.61], [2.964, 2.471, 3.226], [4.886, 4.246, 4.891], [8.55, 1.209, 4.893], [5.103, 0.941, 2.843], [1.623, 10.772, 10.641], [1.176, 3.013, 1.215], [9.715, 4.801, 9.291], [3.526, 8.149, 0.92], [2.575, 9.916, 8.298], [8.097, 10.812, 8.808], [8.31, 9.138, 6.843], [9.863, 7.309, 10.217], [9.98, 5.007, 0.958], [4.514, 10.414, 10.206], [6.471, 1.421, 0.017], [3.44, 1.973, 10.59], [6.634, 0.723, 6.812], [10.026, 6.941, 4.691], [8.69, 4.862, 3.624], [1.634, 4.907, 10.248], [4.755, 7.811, 6.332], [1.098, 0.698, 3.668], [10.296, 10.54, 5.686], [2.274, 7.072, 8.312], [3.255, 10.423, 1.99], [7.135, 3.545, 6.016], [8.404, 7.097, 1.577], [4.506, 7.007, 9.355], [0.707, 4.888, 3.348], [8.276, 0.309, 2.156], [0.141, 2.815, 5.175], [4.251, 4.528, 10.04], [5.043, 5.418, 7.246], [9.081, 9.655, 10.766], [1.503, 1.254, 7.138], [4.61, 9.644, 4.276], [6.913, 5.276, 9.334], [10.604, 10.238, 8.553], [10.749, 10.205, 1.694], [1.165, 8.293, 6.095], [8.902, 9.205, 3.642], [2.186, 6.221, 5.175], [4.423, 1.001, 7.907], [9.805, 2.309, 2.89], [6.387, 2.7, 8.54], [9.373, 2.299, 7.456], [9.593, 1.937, 0.129], [2.758, 10.266, 5.674], [3.356, 5.054, 2.086], [1.189, 4.901, 7.605], [2.366, 8.48, 3.347], [6.776, 7.413, 4.17], [4.536, 1.566, 5.212], [7.1, 2.874, 3.264]], "Zr": [[0.383, 2.996, 7.185], [6.043, 7.279, 8.165], [6.026, 3.583, 10.314], [3.199, 0.44, 3.884], [5.596, 6.122, 5.277], [2.213, 6.265, 3.089], [9.895, 6.071, 2.68], [1.002, 10.144, 6.867], [5.161, 2.792, 6.726], [4.634, 0.807, 0.897], [2.61, 1.011, 8.961], [8.65, 0.447, 6.828], [3.339, 5.236, 8.35], [8.202, 9.196, 1.66], [1.557, 9.08, 1.431], [10.545, 0.184, 10.544], [9.063, 8.751, 8.847], [3.023, 8.184, 5.263], [6.179, 0.384, 8.987], [3.306, 8.575, 9.701], [0.359, 6.292, 6.207], [8.101, 2.216, 1.651], [0.6, 6.522, 9.377], [0.954, 2.804, 3.292], [2.993, 3.822, 0.624], [8.787, 3.299, 4.805], [8.404, 5.958, 10.677], [9.906, 0.195, 3.682], [4.667, 8.59, 2.552], [8.361, 7.914, 5.227], [10.769, 3.562, 10.608], [5.091, 2.911, 3.388]]}}, "run_times": ["melt and quench on the learned potential PET-MAD-S 1.6 (with VASP's single points, to correct its pressure), 6 runs (98 to 101 atoms): 5,447 to 6,022 s each on 4 vCPUs (AMD EPYC).", "r²SCAN+rVV10 relaxation in VASP, 6 runs (98 to 101 atoms): 518 to 3,337 s each on 16 vCPUs (AMD EPYC, Intel Xeon).", "r²SCAN response to a field in VASP, 4 runs (98 to 101 atoms): 1,429 to 2,512 s each on 16 vCPUs (AMD EPYC, Intel Xeon).", "r²SCAN+rVV10 force constants in VASP, 4 runs (98 to 101 atoms): 626 to 901 s each on 16 vCPUs (AMD EPYC).", "r²SCAN+rVV10 elastic constants in VASP, 6 runs (98 to 101 atoms): 982 to 1,820 s each on 16 vCPUs (AMD EPYC, Intel Xeon).", "HSE06 levels in VASP, 4 runs (98 to 101 atoms): 272 to 414 s each on 16 vCPUs (AMD EPYC, Intel Xeon).", "r²SCAN optical spectrum in VASP, 4 runs (98 to 101 atoms): 484 to 1,004 s each on 16 vCPUs (AMD EPYC, Intel Xeon)."]}